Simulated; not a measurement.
{"formula": "Y4PdZn", "space_group": "F-43m", "property": "relaxed structure and formation energy", "method": {"name": "r²SCAN", "program": "dft", "known_error": "On alloys and other crystals with few anions or none in our tests, it missed measured formation enthalpies by 0.05 eV per atom and volumes by 1.5% on average. Its competing phases and elements may have used any of our builds. Put on one zero, their energies agreed within 0.13 meV per atom in nine of ten, but about one magnetic run in fifty ended in another state."}, "notes": ["A learned potential took the relaxation's first steps, and DFT finished it. No distortion of lower symmetry was looked for, except any that an order of spins or orbitals brings, so the crystal may be unstable against one.", "The hull is built from a list of measured and predicted phases of these elements, in the same method. Most of those were relaxed by a learned potential and then loosely by DFT, which in a few left the potential's cell as it was.", "In our tests the cohesive energies of 22 transition metals missed by 0.4 eV per atom on average, and a compound carries its elements' errors in proportion.", "The states at the Fermi level are averaged over about 0.1 eV.", "A label such as Y1 counts that element's sites, in the structure's order.", "The formation energy is relative to hcp Y (ferromagnetic in r²SCAN, unlike the real metal; the moments lower that metal by about 40 meV per Y atom), fcc Pd (ferromagnetic in r²SCAN, unlike the real metal; the moments lower that metal by about 10 meV per Pd atom) and hcp Zn.", "Our list of phases has no other structure of this formula, so none was compared."], "values": {"formation_energy_eV_per_atom": -0.427, "energy_above_hull_meV_per_atom": 24, "cohesive_energy_eV_per_atom": 4.1, "band_gap_eV": 0.0, "states_at_fermi_level_per_eV_per_atom": 0.83, "unenhanced_sommerfeld_coefficient_mJ_per_K2_per_mol_of_atoms": 1.96, "density_g_per_cm3": 5.65, "volume_Å3_per_atom": 25.81, "magnetic_order": "none", "dimensions_of_bonding": 3, "is_polar": false, "nearest_neighbours_Å": {"Y–Pd": 2.86, "Zn–Zn": 3.1, "Y–Zn": 3.2}, "neighbours": {"Y1": "3 Pd at 2.89 Å, 3 Zn at 3.20 Å and 6 Y (3 at 3.49 and 3 at 3.53 Å) [icosahedron]", "Y2": "2 Zn at 3.24 Å, 2 Pd at 3.48 Å and 10 Y (2 at 3.49, 4 at 3.53 and 4 at 3.59 Å)", "Y3": "2 Pd at 2.86 Å (156° apart), 2 Zn at 3.46 Å and 10 Y (2 at 3.53, 4 at 3.59 and 4 at 3.64 Å)", "Pd": "9 Y (3 at 2.86, 3 at 2.89 and 3 at 3.48 Å)", "Zn": "3 Zn at 3.10 Å and 9 Y (3 at 3.20, 3 at 3.24 and 3 at 3.46 Å) [icosahedron]"}, "shortest_distances_of_other_pairs_Å": {"Pd–Pd": 3.97}, "lowest_mixture_of_other_formulas": [{"formula": "Y2Zn", "space_group": "Pnma", "share_of_atoms": 0.5, "formation_energy_eV_per_atom": -0.273, "structure_is_from": "OQMD"}, {"formula": "Y3Pd", "space_group": "Pnma", "share_of_atoms": 0.333, "formation_energy_eV_per_atom": -0.481, "structure_is_from": "the Materials Project"}, {"formula": "YPd", "space_group": "Cmcm", "share_of_atoms": 0.167, "formation_energy_eV_per_atom": -0.921, "structure_is_from": "the Materials Project"}], "energy_above_that_mixture_meV_per_atom": 24}, "structure": {"cell": {"a": 13.533}, "sites": [["Y", "16e", 0.1099, 0.1099, 0.1099], ["Y", "24f", 0.3153, 0, 0], ["Y", "24g", 0.5597, 0.25, 0.25], ["Pd", "16e", 0.8964, 0.8964, 0.8964], ["Zn", "16e", 0.331, 0.331, 0.331]], "relaxed_in": "r²SCAN", "before_relaxation": {"source": "a calculated one from the Alexandria database", "space_group": "F-43m", "cell": {"a": 13.56}, "sites": [["Y", "16e", 0.1117, 0.1117, 0.1117], ["Y", "24f", 0.3155, 0, 0], ["Y", "24g", 0.5603, 0.25, 0.25], ["Pd", "16e", 0.8975, 0.8975, 0.8975], ["Zn", "16e", 0.3329, 0.3329, 0.3329]]}}, "notes_on_the_results": {"notes": ["The relaxed crystal is itself among the listed phases, one from Alexandria.", "No lower state came from starting with parallel or opposed spins."]}, "run_times": {"relaxation_and_ground_state": ["The learned potential PET-MAD, first guess at the structure, which DFT may not use (24 atoms): 12 s on 4 vCPUs (Intel Xeon).", "r²SCAN single point, 13 runs: from 14 s (24 atoms, 4×4×4 k-mesh, light settings) to 6.5 min (48 atoms, 32 k-points, spin-polarised, light settings) on 4 vCPUs, summing to 27 min.", "r²SCAN relaxation (24 atoms, 4×4×4 k-mesh, 5 steps): 65 s on 4 vCPUs (Intel Xeon 6975P-C).", "r²SCAN single point with band energies (24 atoms, 4×4×4 k-mesh, bands at 32 k-points): 2.6 min on 4 vCPUs (Intel Xeon Platinum 8259CL).", "Together these used 2.1 vCPU-hours."]}}